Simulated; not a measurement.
{"formula": "SiTeS", "space_group": "P2_1/c", "property": "phonon spectrum", "method": {"name": "harmonic phonons by finite displacements in r²SCAN+rVV10", "program": "The DFT code for the forces and phonopy 4.13 for the interpolation, with our own scripts for the force constants and sums", "known_error": "In our tests of r²SCAN on insulators without moments, the highest optical frequency at Γ, without any longitudinal shift, was typically 1.3% from the measured one (91 crystals) and the entropy at 298 K 1.2% (62), with nine in ten within about 6 and 4%, but one soft polar mode was 30% too low."}, "notes": ["The force constants are from frozen waves at 8 distinct wavevectors, on a superlattice that is at least 13 Å across.", "The LO–TO splitting is from Born charges and ε∞ found by perturbation theory with r²SCAN.", "The optical frequencies at Γ are without the shift of the longitudinal modes.", "The sums over the modes are given whether or not the crystal survives to each temperature, and leave out anharmonicity and thermal expansion.", "An instability between the calculated wavevectors could be missed, as could a weak one to a uniform strain.", "The Debye temperature is that of a Debye spectrum with the same mean frequency, and can lie far from the usual one, which rests on the sound waves.", "The dispersion's lines are in the reciprocal axes of the conventional cell, and run from Γ up to the wave that doubles the primitive cell. A point with * is interpolated, which is least sure for the lowest branches, and can make a real mode imaginary. At ζ = 0 the longitudinal modes have their shift for that direction.", "Wavevectors q are in the reciprocal axes of the conventional cell.", "The values leave out spin–orbit coupling.", "The remaining notes are on the crystal's structure and ground state.", "The gap in r²SCAN+rVV10 is typically 20 to 30% too narrow, by our tests."], "caution": "Some of these results are doubtful; see the notes after them.", "structure": {"cell": {"a": 7.453, "b": 7.688, "c": 6.668, "beta": 113.81}, "sites": [["Si", "4e", 0.1302, 0.1245, 0.1346], ["Te", "4e", 0.2853, 0.1142, 0.5475], ["S", "4e", 0.1845, 0.6217, 0.5176]], "relaxed_in": "r²SCAN+rVV10", "starting_structure": "a calculated one, made by putting other elements into a structure from the Materials Project or the Crystallography Open Database and relaxing it with the learned potential PET-OMat"}, "values": {"has_imaginary_modes": null, "highest_frequency_cm-1": 573, "optical_frequencies_at_gamma_cm-1": [43, 49, 51, 54, 71, 81, 87, 100, 109, 111, 119, 120, 137, 155, 164, 165, 165, 225, 227, 323, 334, 341, 344, 386, 387, 427, 430, 432, 486, 522, 532, 554, 568], "highest_longitudinal_frequency_at_gamma_cm-1": 573, "frequencies_at_zone_boundary_cm-1": {"q = (1/2, 0, 0)": [11, 21, 41, 43, 49, 59, 62, 72, 88, 91, 104, 108, 110, 115, 120, 135, 154, 162, 164, 165, 222, 227, 321, 335, 341, 347, 380, 386, 428, 430, 431, 498, 522, 535, 554, 572], "q = (0, 1/2, 0)": [26, 26, 38, 38, 54, 54, 62, 62, 86, 86, 110, 110, 122, 122, 127, 127, 147, 147, 171, 171, 225, 225, 327, 327, 342, 342, 385, 385, 430, 430, 477, 477, 528, 528, 561, 561], "q = (1/2, 1/2, 0)": [33, 33, 43, 43, 53, 53, 66, 66, 85, 85, 110, 110, 122, 122, 127, 127, 148, 148, 172, 172, 225, 225, 327, 327, 342, 342, 381, 381, 430, 430, 467, 467, 529, 529, 559, 559], "q = (1/2, 0, 1/2)": [34, 34, 47, 47, 51, 51, 73, 73, 75, 75, 107, 107, 118, 118, 127, 127, 143, 143, 162, 162, 228, 228, 342, 342, 353, 353, 382, 382, 430, 430, 461, 461, 533, 533, 562, 562], "q = (1/2, 1/2, 1/2)": [36, 36, 46, 46, 48, 48, 77, 77, 84, 84, 109, 109, 112, 112, 124, 124, 152, 152, 166, 166, 226, 226, 339, 339, 360, 360, 372, 372, 430, 430, 459, 459, 534, 534, 558, 558], "q = (0, 0, 1/2)": [41, 41, 45, 45, 51, 51, 76, 76, 80, 80, 107, 107, 117, 117, 129, 129, 144, 144, 164, 164, 227, 227, 341, 341, 354, 354, 376, 376, 430, 430, 462, 462, 532, 532, 558, 558], "q = (0, 1/2, 1/2)": [45, 45, 50, 50, 57, 57, 82, 82, 85, 85, 108, 108, 110, 110, 123, 123, 150, 150, 165, 165, 225, 225, 338, 338, 362, 362, 364, 364, 430, 430, 463, 463, 534, 534, 557, 557]}, "dispersion_cm-1": {"(ζ, 0, 0)": {"ζ = 0": [0, 0, 0, 43, 49, 51, 54, 71, 81, 87, 101, 109, 112, 119, 120, 137, 155, 164, 165, 165, 225, 227, 323, 335, 341, 344, 387, 387, 427, 430, 432, 502, 522, 532, 555, 573], "ζ = 1/4*": [7, 14, 30, 43, 48, 56, 57, 72, 85, 88, 102, 108, 111, 117, 120, 136, 154, 163, 164, 165, 224, 227, 322, 335, 341, 346, 383, 387, 427, 430, 431, 500, 522, 534, 554, 572], "ζ = 1/2": [11, 21, 41, 43, 49, 59, 62, 72, 88, 91, 104, 108, 110, 115, 120, 135, 154, 162, 164, 165, 222, 227, 321, 335, 341, 347, 380, 386, 428, 430, 431, 498, 522, 535, 554, 572]}, "(0, ζ, 0)": {"ζ = 0": [0, 0, 0, 43, 49, 52, 54, 71, 81, 87, 101, 109, 111, 119, 120, 137, 155, 164, 165, 165, 225, 228, 323, 334, 341, 344, 387, 388, 430, 432, 471, 486, 522, 532, 558, 568], "ζ = 1/4*": [12, 21, 27, 42, 48, 53, 57, 69, 82, 87, 107, 109, 116, 117, 123, 134, 150, 155, 167, 171, 225, 227, 324, 332, 341, 344, 385, 386, 430, 431, 472, 483, 524, 531, 558, 565], "ζ = 1/2": [26, 26, 38, 38, 54, 54, 62, 62, 86, 86, 110, 110, 122, 122, 127, 127, 147, 147, 171, 171, 225, 225, 327, 327, 342, 342, 385, 385, 430, 430, 477, 477, 528, 528, 561, 561]}, "(0, 0, ζ)": {"ζ = 0": [0, 0, 0, 43, 49, 51, 54, 71, 81, 87, 101, 109, 111, 119, 120, 137, 156, 164, 165, 165, 225, 227, 323, 341, 344, 364, 387, 387, 427, 430, 432, 496, 522, 532, 555, 569], "ζ = 1/4*": [23, 25, 40, 48, 50, 55, 58, 77, 78, 82, 101, 110, 114, 120, 123, 133, 151, 151, 165, 168, 226, 227, 332, 341, 343, 368, 375, 384, 429, 431, 438, 486, 526, 533, 555, 564], "ζ = 1/2": [41, 41, 45, 45, 51, 51, 76, 76, 80, 80, 107, 107, 117, 117, 129, 129, 144, 144, 164, 164, 227, 227, 341, 341, 354, 354, 376, 376, 430, 430, 462, 462, 532, 532, 558, 558]}}, "density_of_states": {"bin_width_cm-1": 40, "percent_of_modes": [5, 18, 16, 11, 6, 6, 0, 0, 10, 6, 6, 4, 1, 9, 2]}, "mean_frequency_cm-1": 235, "mean_frequency_by_element_cm-1": {"Si": 356, "Te": 99, "S": 249}, "debye_temperature_of_the_mean_frequency_K": 450, "widest_gap_cm-1": 93, "branch_groups": [{"branches": 10, "range_cm-1": [0, 91], "kinetic_energy_percent": {"Te": 74, "S": 15, "Si": 11}}, {"branches": 10, "range_cm-1": [100, 172], "kinetic_energy_percent": {"S": 50, "Te": 35, "Si": 15}}, {"branches": 2, "range_cm-1": [222, 228], "kinetic_energy_percent": {"S": 49, "Te": 32, "Si": 19}}, {"branches": 6, "range_cm-1": [321, 388], "kinetic_energy_percent": {"Si": 69, "S": 23}}, {"branches": 4, "range_cm-1": [427, 504], "kinetic_energy_percent": {"Si": 62, "S": 37}}, {"branches": 2, "range_cm-1": [522, 536], "kinetic_energy_percent": {"Si": 63, "S": 36}}, {"branches": 2, "range_cm-1": [554, 573], "kinetic_energy_percent": {"Si": 58, "S": 41}}], "zero_point_energy_meV_per_atom": 43.6, "vibrational_free_energy_meV_per_atom": {"50 K": 43, "100 K": 38, "200 K": 18, "298 K": -11, "600 K": -140, "1000 K": -368}, "vibrational_entropy_J_per_K_mol_atoms": {"50 K": 5.7, "100 K": 13.1, "200 K": 24.2, "298 K": 32.3, "600 K": 48.4, "1000 K": 60.9}, "isochoric_heat_capacity_J_per_K_mol_atoms": {"50 K": 8.0, "100 K": 13.2, "200 K": 19.0, "298 K": 21.6, "600 K": 24.0, "1000 K": 24.6}, "isochoric_specific_heat_at_298_K_J_per_g_K": 0.345, "mean_on_site_force_constant_N_per_m": {"Si": 249, "Te": 118, "S": 169}, "rms_displacement_along_one_axis_at_298_K_Å": null, "rms_displacement_along_one_axis_at_0_K_Å": null, "rms_displacement_by_axis_at_298_K_Å": null}, "ground_state": {"method": "r²SCAN+rVV10", "program": "dft", "energy_above_hull_meV_per_atom": 28, "magnetic_order": "none"}, "notes_on_the_results": {"notes": ["The zone's boundary is listed only where a wave doubles the cell. The softest mode there has 68% of its kinetic energy on Te, 17% on S and 15% on Si, and moves the atoms mostly along b.", "A mode at Γ or on the zone's boundary is too soft, beside the calculation's noise, to be sure of its frequency or that it's real, so the displacements are unsettled and may be far off, and the sums at 50 to 200 K are less sure than the rest.", "The remaining notes are on the crystal's structure and ground state.", "The crystal's relaxation moved far from the starting structure."]}, "run_times": {"this_property": ["r²SCAN+rVV10 single point (12 atoms, 64 k-points): 18 s on 4 vCPUs (AMD EPYC).", "r²SCAN+rVV10 single point, 81 runs: from 10 s (12 atoms, 64 k-points) to 26 s (24 atoms, 32 k-points) on 16 vCPUs (AMD EPYC), summing to 23 min.", "r²SCAN DFPT permittivity and Born charges with their ground state (12 atoms, 48 k-points, further k-points of its own for the field's response): 4 s on one H100 GPU.", "phonopy, phonon spectrum and thermal properties from given force constants (12 atoms): 4 s on 4 vCPUs (AMD EPYC).", "phonopy, phonon density of states from given force constants (12 atoms): 2 s on 4 vCPUs (AMD EPYC).", "phonopy, phonon dispersion from given force constants (12 atoms): 2 s on 4 vCPUs (AMD EPYC).", "Together these used 6.2 vCPU-hours and 4 s of an H100."]}}